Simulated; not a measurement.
{"formula": "FeCo14Ga", "space_group": "Cmmm", "property": "orbital make-up of the electronic states", "method": {"name": "r²SCAN, with Löwdin's projections of the states", "program": "our DFT code", "known_error": "In our tests on 61 crystals, our DFT code and VASP agreed within 0.05 eV on a centre and 1 point on a share nine times in ten, but another choice of orbitals often changes a share by 10 to 60% of itself, and typically moves a centre by 0.1 eV, or by 0.3 for an early metal's d and 0.7 for a metal's p."}, "notes": ["Our DFT code projects the states on free atoms' orbitals, made orthogonal by Löwdin's method, and our own script averages over energy, so counts and shares are approximate.", "A shell's centre is the mean energy of the middle 80% of its filled states, over all its element's atoms, and its marks are the means around their 10% and 90% points. Its count includes its share of the bonds, so a formally empty shell has one too.", "Energies are from the Fermi level, and states are counted down to −12 eV, or −17 for Ga 4s and Ga 4p. A shell may have gaps between its marks, so its centre is a mean and needn't be a level. Weight in a distant band can pull a mark far out, and the centre too.", "Densities of states are of both spins, and are converged to about 5%, except beside narrow peaks and in dips. Those at the Fermi level are averaged over about 0.1 eV, so beside a steep edge they take in its tail.", "The rest of the states lies in shells that aren't named, such as most elements' outer s, or in no orbital, as between the atoms. Most metals' empty p shells aren't projected on, so their neighbours' counts and shares take in part of that weight.", "The remaining notes are on the crystal's structure and ground state.", "r²SCAN puts the magnetic metals Cr, Fe and Co too low in energy beside many of their compounds, so one that has been made can seem unstable, most of all where that element is among its competing phases.", "r²SCAN can give a metal moments that are too large, or that the real one lacks, and can choose the wrong order."], "structure": {"cell": {"a": 5.627, "b": 7.964, "c": 7.972}, "sites": [["Fe", "2a", 0, 0, 0], ["Co", "2c", 0.5, 0, 0.5], ["Co", "2d", 0, 0, 0.5], ["Co", "4e", 0.25, 0.25, 0], ["Co", "4f", 0.25, 0.25, 0.5], ["Co", "8n", 0, 0.2515, 0.2518], ["Co", "8o", 0.2451, 0, 0.2533], ["Ga", "2b", 0.5, 0, 0]], "relaxed_in": "r²SCAN", "starting_structure": "a calculated one from the Alexandria database"}, "values": {"filled_shells": {"Fe 3d": {"electrons_per_atom": 6.7, "centre_eV": -3.32, "lower_mark_eV": -5.4, "upper_mark_eV": -1.5}, "Co 3d": {"electrons_per_atom": 7.7, "centre_eV": -3.19, "lower_mark_eV": -5.3, "upper_mark_eV": -1.3}, "Ga 4s": {"electrons_per_atom": 1.3, "centre_eV": -8.07, "lower_mark_eV": -10.1, "upper_mark_eV": -2.8}, "Ga 4p": {"electrons_per_atom": 2.9, "centre_eV": -4.51, "lower_mark_eV": -7.3, "upper_mark_eV": -1.4}}, "states_at_the_fermi_level_per_eV_per_atom": 0.77, "mean_states_per_eV_per_atom_in_ranges_from_the_fermi_level": {"−1.5 to 0 eV": 0.58, "−0.3 to 0 eV": 0.75, "0 to 0.3 eV": 0.92, "0 to 1.5 eV": 1.18}, "shares_at_the_fermi_level_percent": {"Co 3d": 84, "Fe 3d": 3, "Ga 4p": 2, "the rest": 11}, "states_at_the_fermi_level_per_eV_per_atom_of_its_element": {"Fe 3d": 0.4, "Co 3d": 0.74, "Ga 4s": 0.051, "Ga 4p": 0.22}}, "ground_state": {"method": "r²SCAN", "program": "our DFT code", "energy_above_hull_meV_per_atom": 14, "magnetic_order": "ferromagnetic"}, "notes_on_the_results": {"notes": ["Within 1.5 eV of the Fermi level the density of states, per eV and atom and averaged over about 0.1 eV, is highest (1.51) at +0.70 eV. It stays above half of that from −0.18 to +1.38 eV. Within 1.5 eV of the Fermi level it is lowest (0.36) at −1.25 eV.", "The remaining notes are on the crystal's structure and ground state.", "The crystal's relaxation began in space group Amm2 with 16 atoms in the primitive cell, and ended within 0.03 Å of the higher symmetry of space group Cmmm."]}, "run_times": {"this_property": ["Our DFT code, r²SCAN single point with density of states (16 atoms, 320 k-points, 1,764-point k-mesh for the density of states, spin-polarised): 2.4 min on 16 vCPUs (AMD EPYC)."]}}